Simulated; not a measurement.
{"material": "amorphous Si₀.₇Nb₀.₃O₂.₁₅ on monolayer MoS₂", "family": "amorphous insulators on monolayer channels", "design": {"channel": "MoS2", "host": "Si", "guest": "Nb", "share": 0.3, "nitrogen": 0}, "what": "one periodic stack of amorphous Si₀.₇Nb₀.₃O₂.₁₅ and monolayer MoS₂, with two interfaces", "formula": "Mo12Nb12H8O90S24Si28", "method": "A stack is periodic, with one perfect trigonal prismatic sheet of 12 formula units between the two faces of a film of the insulator. The film was melted and quenched alone by the learned potential PET-MAD, with every mass set to 25 u, and four hydrogens on each face, which extra anions balance (two H₂O in an oxide). Restraints kept it within 21 Å, the anions apart, and each hydrogen on an anion near its face. That potential, with D3's dispersion, laid the sheet on the film and set the stack's height. Then r²SCAN+rVV10 relaxed its atoms for up to about eight steps at Γ, and r²SCAN at one other k-point lined up the sheet and the film's middle by the potentials at their atoms. The insulator's edges are medians over 6 cells of the glass alone, which PET-MAD quenched and r²SCAN relaxed. They are from PBE0 with 1/ε∞ of exact exchange, in one snapshot of PET-MAD's zero-point and 300 K vibrations. The sheet is cut from the 2H crystal, as r²SCAN+rVV10 relaxes that. Its edges are the free sheet's in HSE06, each moved as spin–orbit coupling moves r²SCAN's. The code is our DFT code, but for the crystal, the spin–orbit shifts and the glass's ε∞, which are VASP's.", "check_against_measurements": {"summary": "This method failed its check, against 20 barriers for holes by photoemission on MoS₂ and WS₂ of one or more layers. A change of insulator was 1.31 eV off (root mean square), where 0.5 was allowed and predicting no change gives 1.28. The values were 1.0 eV off, and the worst, one each of TiO₂ and ZnO, 2.5 eV. Three changes of channel on silica were 0.95 eV off, against 0.57. Six conduction edges by internal photoemission were from 0.4 eV too low to 1.4 eV too high. These figures are from before hydrogen was tethered to the anions in the melt. The channel's gap, which the barrier for electrons subtracts, is unchecked, as are the density, the permittivity and the bonds.", "properties": {}}, "caveats": ["The barriers rest on the dipoles of the film's faces, which the potential and the assumed amount of hydrogen set, and the standard errors leave that out. The potential feels no long-range field, and nothing keeps a film unpolarised. So a stack's barriers are for the film's middle, between faces whose own can differ by 2 eV. An insulator that is grown on a sheet may meet it quite differently, and its screening of the sheet's gap isn't included.", "A stack has a gap if r²SCAN gives it over 0.3 eV at its one k-point. The others are averaged in, and the mean is unsound if they are the majority.", "By our own rule, a cell is partly crystallised if its cations' strongest Bragg peak is over half a perfect crystal's. Glassy ones have 0.15 to 0.4 of it, and some lie between.", "The hybrid's gaps of these glasses can miss those of real films by about 2 eV either way. Silica's is 9.9 eV against a measured 8.9 (Afanas'ev and Stesmans, 2000).", "The quick quench leaves defects in some films, such as molecules of water, or silicon with under four anions."], "against_photoemission": "This very pair wasn't compared. In the check's SiO₂ on monolayer MoS₂, the insulator's conduction edge over the channel's valence edge is 1.41 eV above one group's measured value. In the check's SiO₂ on multilayer MoS₂, the insulator's conduction edge over the channel's valence edge is 0.97 eV above one group's measured value. This design may miss by another amount.", "this_stack": {"electron_barrier_ev": 1.5, "hole_barrier_ev": 3.968, "r2scan_gap_at_one_k_point_ev": 1.553}, "mean_of_all_stacks": {"electron_barrier_ev": 1.332, "hole_barrier_ev": 4.138, "percent_with_a_gap": 87.5}, "partly_crystallised": false, "strongest_bragg_peak_of_the_cations": 0.183, "closest_pair_across_without_hydrogen": {"atoms": "S–O", "angstrom": 2.94}, "hydrogens_on_no_anion": 0, "oxygens_with_two_or_more_hydrogens": 2, "silicons_with_under_four_anions": 0, "quench_ps": 14.4, "structure_from_learned_potential": {"lattice_angstrom": [[11.0, 0.0, 0.0], [-5.5, 9.526, 0.0], [0.0, 0.0, 26.494]], "sites_fractional": [["Mo", 0.1502, 0.6461, 0.0522], ["S", 0.8155, 0.3112, 0.9936], ["S", 0.8166, 0.3125, 0.1109], ["Mo", 0.3161, 0.9787, 0.0525], ["S", 0.9831, 0.6461, 0.9937], ["S", 0.9825, 0.6447, 0.111], ["Mo", 0.1491, 0.1451, 0.0524], ["S", 0.816, 0.8128, 0.9939], ["S", 0.8151, 0.8124, 0.1113], ["Mo", 0.3171, 0.4789, 0.052], ["S", 0.9823, 0.1447, 0.9937], ["S", 0.9828, 0.1461, 0.1111], ["Mo", 0.4833, 0.8125, 0.0526], ["S", 0.1499, 0.4791, 0.9934], ["S", 0.1496, 0.4791, 0.1104], ["Mo", 0.4841, 0.312, 0.0517], ["S", 0.1476, 0.978, 0.9945], ["S", 0.1484, 0.9784, 0.1111], ["Mo", 0.6496, 0.646, 0.0523], ["S", 0.3162, 0.3114, 0.9933], ["S", 0.3188, 0.3122, 0.1099], ["Mo", 0.8156, 0.9788, 0.0526], ["S", 0.4837, 0.6466, 0.9937], ["S", 0.4828, 0.6454, 0.1111], ["Mo", 0.6497, 0.1451, 0.0526], ["S", 0.3172, 0.813, 0.9938], ["S", 0.3164, 0.8122, 0.1112], ["Mo", 0.816, 0.4784, 0.0521], ["S", 0.4836, 0.1447, 0.9937], ["S", 0.4833, 0.1463, 0.1111], ["Mo", 0.9814, 0.8116, 0.0527], ["S", 0.6503, 0.48, 0.9933], ["S", 0.6496, 0.4793, 0.1107], ["Mo", 0.9826, 0.3117, 0.0521], ["S", 0.6495, 0.979, 0.994], ["S", 0.6495, 0.9792, 0.1113], ["O", 0.4055, 0.9726, 0.5486], ["O", 0.2703, 0.8845, 0.804], ["Nb", 0.2816, 0.2578, 0.7044], ["O", 0.2024, 0.7058, 0.4072], ["Si", 0.5538, 0.7064, 0.6123], ["O", 0.6368, 0.7215, 0.7597], ["O", 0.1272, 0.3003, 0.403], ["O", 0.5328, 0.9371, 0.6852], ["O", 0.7336, 0.1872, 0.6479], ["O", 0.2911, 0.4346, 0.7149], ["Si", 0.8319, 0.4077, 0.3706], ["O", 0.782, 0.0277, 0.3751], ["O", 0.9918, 0.4515, 0.5695], ["O", 0.5829, 0.192, 0.4973], ["Nb", 0.3693, 0.605, 0.5378], ["Nb", 0.2133, 0.1809, 0.5689], ["O", 0.8929, 0.9968, 0.5538], ["O", 0.7524, 0.925, 0.4607], ["Si", 0.5413, 0.0347, 0.5129], ["O", 0.2932, 0.2572, 0.3431], ["O", 0.1301, 0.0191, 0.8163], ["Nb", 0.1057, 0.2776, 0.4749], ["O", 0.0719, 0.3105, 0.864], ["Si", 0.1369, 0.2354, 0.3494], ["O", 0.1781, 0.9973, 0.5623], ["O", 0.7176, 0.8143, 0.6132], ["O", 0.4732, 0.7709, 0.5783], ["Si", 0.5037, 0.279, 0.6231], ["O", 0.4596, 0.3329, 0.6728], ["O", 0.5416, 0.3132, 0.3179], ["O", 0.269, 0.5617, 0.3451], ["O", 0.4568, 0.2019, 0.4084], ["O", 0.6736, 0.03, 0.5374], ["Si", 0.5789, 0.098, 0.6719], ["O", 0.8079, 0.2559, 0.8245], ["Si", 0.023, 0.0425, 0.7818], ["Nb", 0.9126, 0.9694, 0.404], ["Si", 0.0473, 0.9211, 0.6924], ["O", 0.5184, 0.9715, 0.3492], ["O", 0.5578, 0.1174, 0.2667], ["O", 0.0315, 0.7676, 0.7023], ["Si", 0.795, 0.5264, 0.6218], ["O", 0.9886, 0.9214, 0.6361], ["O", 0.4166, 0.5193, 0.2775], ["Si", 0.0147, 0.6005, 0.5497], ["O", 0.1987, 0.2226, 0.6387], ["Si", 0.144, 0.5939, 0.3618], ["O", 0.4513, 0.4667, 0.4005], ["O", 0.5674, 0.4026, 0.4755], ["O", 0.2107, 0.3415, 0.2031], ["O", 0.1957, 0.5942, 0.2332], ["Si", 0.1894, 0.7207, 0.4667], ["Si", 0.7114, 0.6471, 0.7909], ["O", 0.1031, 0.447, 0.7762], ["O", 0.5163, 0.9601, 0.4573], ["O", 0.7325, 0.3312, 0.4189], ["O", 0.8768, 0.602, 0.5704], ["O", 0.5905, 0.5024, 0.8162], ["O", 0.6615, 0.3821, 0.6062], ["O", 0.8547, 0.2037, 0.7343], ["O", 0.5057, 0.6889, 0.6712], ["O", 0.9471, 0.9287, 0.7371], ["Si", 0.8675, 0.9503, 0.6136], ["Si", 0.1916, 0.7262, 0.26], ["O", 0.8035, 0.5999, 0.7562], ["O", 0.3778, 0.2838, 0.8646], ["Si", 0.2372, 0.8974, 0.5421], ["O", 0.5073, 0.1229, 0.8283], ["Nb", 0.6441, 0.1321, 0.7863], ["O", 0.2413, 0.5126, 0.5932], ["O", 0.5175, 0.742, 0.3865], ["O", 0.1111, 0.7835, 0.2254], ["O", 0.9092, 0.8077, 0.3787], ["Si", 0.4384, 0.9943, 0.3017], ["O", 0.7761, 0.3075, 0.321], ["Nb", 0.9741, 0.2606, 0.8018], ["O", 0.0269, 0.0707, 0.3482], ["Si", 0.0812, 0.3874, 0.5954], ["O", 0.3484, 0.6765, 0.7567], ["O", 0.7682, 0.6324, 0.6584], ["O", 0.707, 0.6358, 0.4297], ["O", 0.1985, 0.4593, 0.4927], ["Nb", 0.228, 0.4454, 0.2542], ["O", 0.3527, 0.8513, 0.2705], ["O", 0.4059, 0.2657, 0.5758], ["Si", 0.5531, 0.5278, 0.4519], ["O", 0.247, 0.2431, 0.5004], ["O", 0.1133, 0.6658, 0.3138], ["O", 0.016, 0.3341, 0.6512], ["Si", 0.6471, 0.2813, 0.284], ["O", 0.4762, 0.1225, 0.6358], ["Si", 0.8072, 0.0317, 0.5105], ["O", 0.4887, 0.5996, 0.4854], ["Si", 0.7728, 0.6546, 0.3737], ["O", 0.9098, 0.0614, 0.8154], ["O", 0.2038, 0.8712, 0.4817], ["O", 0.3812, 0.2734, 0.7703], ["O", 0.1032, 0.2009, 0.7567], ["Nb", 0.5271, 0.7915, 0.7294], ["Nb", 0.6029, 0.9299, 0.4022], ["Nb", 0.4591, 0.5776, 0.3466], ["O", 0.5005, 0.5636, 0.5815], ["O", 0.2595, 0.0886, 0.2215], ["O", 0.2878, 0.0072, 0.9006], ["Si", 0.405, 0.2049, 0.3512], ["O", 0.604, 0.9494, 0.7813], ["O", 0.2024, 0.0497, 0.7048], ["O", 0.8727, 0.0626, 0.6535], ["O", 0.1065, 0.309, 0.3018], ["Si", 0.5847, 0.2802, 0.4491], ["O", 0.886, 0.5058, 0.6689], ["O", 0.0342, 0.6041, 0.4886], ["O", 0.9962, 0.4575, 0.3787], ["O", 0.3401, 0.0486, 0.3272], ["O", 0.8204, 0.5453, 0.3575], ["Si", 0.8756, 0.628, 0.7015], ["O", 0.0365, 0.0526, 0.4527], ["Si", 0.8747, 0.2023, 0.6733], ["Nb", 0.3163, 0.0913, 0.8442], ["O", 0.6558, 0.6465, 0.3336], ["O", 0.5846, 0.174, 0.7263], ["O", 0.3398, 0.4735, 0.8125], ["O", 0.1501, 0.7459, 0.5709], ["Si", 0.4255, 0.3875, 0.8157], ["O", 0.0804, 0.2609, 0.5618], ["O", 0.8117, 0.7542, 0.8341], ["O", 0.906, 0.1872, 0.4858], ["O", 0.6987, 0.3728, 0.2328], ["Si", 0.2663, 0.5048, 0.7642], ["O", 0.3156, 0.7178, 0.4972], ["H", 0.1509, 0.885, 0.2233], ["H", 0.7608, 0.4724, 0.2356], ["H", 0.2255, 0.1532, 0.2152], ["H", 0.3436, 0.1251, 0.2014], ["H", 0.2836, 0.8208, 0.8252], ["H", 0.8081, 0.8392, 0.839], ["H", 0.1765, 0.8316, 0.7903], ["H", 0.1606, 0.3924, 0.8715]]}, "structure_after_r2scan": {"lattice_angstrom": [[11.0, 0.0, 0.0], [-5.5, 9.526, 0.0], [0.0, 0.0, 26.494]], "sites_fractional": [["Mo", 0.1299, 0.6323, 0.0447], ["S", 0.7967, 0.2984, 0.9855], ["S", 0.7969, 0.299, 0.1036], ["Mo", 0.2959, 0.9653, 0.0445], ["S", 0.9635, 0.6323, 0.9856], ["S", 0.9627, 0.6312, 0.1037], ["Mo", 0.1294, 0.1319, 0.0448], ["S", 0.7963, 0.7989, 0.9858], ["S", 0.7959, 0.7982, 0.1037], ["Mo", 0.2965, 0.4652, 0.0448], ["S", 0.9629, 0.1317, 0.9857], ["S", 0.9633, 0.1323, 0.1039], ["Mo", 0.463, 0.7987, 0.0448], ["S", 0.1301, 0.4656, 0.9858], ["S", 0.1298, 0.4656, 0.1036], ["Mo", 0.4636, 0.2988, 0.0441], ["S", 0.1282, 0.9651, 0.9861], ["S", 0.1289, 0.9645, 0.1036], ["Mo", 0.6296, 0.6319, 0.0446], ["S", 0.2958, 0.2985, 0.9856], ["S", 0.2981, 0.2983, 0.103], ["Mo", 0.7965, 0.9655, 0.0449], ["S", 0.4628, 0.632, 0.9857], ["S", 0.4629, 0.6317, 0.1038], ["Mo", 0.6302, 0.1321, 0.0447], ["S", 0.2966, 0.7988, 0.9858], ["S", 0.2964, 0.7991, 0.1037], ["Mo", 0.7967, 0.4653, 0.0444], ["S", 0.4636, 0.1318, 0.9857], ["S", 0.4631, 0.1323, 0.1033], ["Mo", 0.9625, 0.7981, 0.0448], ["S", 0.6303, 0.4659, 0.9853], ["S", 0.6299, 0.4652, 0.1033], ["Mo", 0.9632, 0.2986, 0.0446], ["S", 0.6298, 0.9652, 0.9858], ["S", 0.6298, 0.9654, 0.1038], ["O", 0.4085, 0.9795, 0.551], ["O", 0.2992, 0.9157, 0.7816], ["Nb", 0.2867, 0.2613, 0.708], ["O", 0.2036, 0.7106, 0.4103], ["Si", 0.555, 0.7111, 0.6159], ["O", 0.6382, 0.7107, 0.7654], ["O", 0.1327, 0.3097, 0.4063], ["O", 0.5377, 0.9334, 0.6892], ["O", 0.738, 0.1854, 0.652], ["O", 0.3014, 0.4394, 0.7203], ["Si", 0.836, 0.4142, 0.3722], ["O", 0.7855, 0.0322, 0.3771], ["O", 0.9993, 0.4583, 0.5734], ["O", 0.5853, 0.1982, 0.4993], ["Nb", 0.3721, 0.6079, 0.5406], ["Nb", 0.2226, 0.1905, 0.572], ["O", 0.8914, 0.9993, 0.5559], ["O", 0.7561, 0.9336, 0.4632], ["Si", 0.5435, 0.0407, 0.5149], ["O", 0.2984, 0.2666, 0.3461], ["O", 0.1294, 0.0088, 0.8145], ["Nb", 0.1097, 0.2856, 0.478], ["O", 0.0806, 0.3084, 0.8684], ["Si", 0.1424, 0.2461, 0.352], ["O", 0.1824, 0.0052, 0.5645], ["O", 0.7188, 0.8201, 0.6174], ["O", 0.4719, 0.7734, 0.5826], ["Si", 0.5094, 0.2769, 0.6272], ["O", 0.4647, 0.3328, 0.676], ["O", 0.5462, 0.3207, 0.3207], ["O", 0.2745, 0.5692, 0.3484], ["O", 0.4594, 0.2084, 0.4109], ["O", 0.6757, 0.0371, 0.5402], ["Si", 0.5835, 0.0947, 0.6766], ["O", 0.8171, 0.2575, 0.8286], ["Si", 0.0242, 0.0408, 0.7829], ["Nb", 0.9182, 0.9786, 0.4073], ["Si", 0.0465, 0.9243, 0.6933], ["O", 0.5215, 0.9799, 0.3514], ["O", 0.5621, 0.1253, 0.2692], ["O", 0.0352, 0.7733, 0.7055], ["Si", 0.7995, 0.5279, 0.626], ["O", 0.99, 0.9207, 0.6363], ["O", 0.4211, 0.5247, 0.2795], ["Si", 0.0186, 0.6056, 0.5533], ["O", 0.2077, 0.2326, 0.6408], ["Si", 0.1487, 0.6011, 0.3639], ["O", 0.4572, 0.4741, 0.4026], ["O", 0.5788, 0.4131, 0.4765], ["O", 0.2178, 0.3515, 0.2028], ["O", 0.2021, 0.6017, 0.2353], ["Si", 0.1931, 0.725, 0.47], ["Si", 0.7151, 0.6381, 0.7964], ["O", 0.1136, 0.4499, 0.781], ["O", 0.5193, 0.9655, 0.4596], ["O", 0.7359, 0.331, 0.42], ["O", 0.8797, 0.6044, 0.5744], ["O", 0.596, 0.4919, 0.8215], ["O", 0.6681, 0.3811, 0.6109], ["O", 0.8635, 0.2068, 0.7383], ["O", 0.5097, 0.6869, 0.6753], ["O", 0.9443, 0.9324, 0.7367], ["Si", 0.87, 0.9541, 0.6157], ["Si", 0.1958, 0.7327, 0.2616], ["O", 0.8101, 0.5979, 0.7602], ["O", 0.3758, 0.2648, 0.866], ["Si", 0.2401, 0.9035, 0.5447], ["O", 0.5169, 0.1187, 0.8321], ["Nb", 0.6543, 0.1314, 0.7906], ["O", 0.2473, 0.5117, 0.5968], ["O", 0.5242, 0.7494, 0.388], ["O", 0.1129, 0.7873, 0.2273], ["O", 0.9153, 0.8177, 0.3812], ["Si", 0.4413, 0.0023, 0.3036], ["O", 0.7821, 0.3195, 0.3214], ["Nb", 0.9841, 0.2638, 0.8071], ["O", 0.0322, 0.0811, 0.3523], ["Si", 0.0857, 0.3899, 0.5986], ["O", 0.36, 0.6803, 0.7642], ["O", 0.7719, 0.6337, 0.6625], ["O", 0.7116, 0.6497, 0.4325], ["O", 0.1986, 0.4673, 0.4967], ["Nb", 0.2338, 0.4517, 0.2545], ["O", 0.3563, 0.8591, 0.2726], ["O", 0.4142, 0.2658, 0.5791], ["Si", 0.5585, 0.5358, 0.4536], ["O", 0.2565, 0.2585, 0.504], ["O", 0.1186, 0.6732, 0.3159], ["O", 0.0207, 0.3376, 0.6545], ["Si", 0.6501, 0.29, 0.2852], ["O", 0.4809, 0.1202, 0.6403], ["Si", 0.809, 0.0385, 0.513], ["O", 0.4902, 0.6025, 0.488], ["Si", 0.7778, 0.6648, 0.3765], ["O", 0.9155, 0.0627, 0.8176], ["O", 0.2069, 0.8758, 0.4845], ["O", 0.3878, 0.2723, 0.7718], ["O", 0.11, 0.202, 0.7594], ["Nb", 0.5375, 0.7896, 0.7342], ["Nb", 0.606, 0.9369, 0.4037], ["Nb", 0.464, 0.5835, 0.3479], ["O", 0.5065, 0.5713, 0.5834], ["O", 0.2702, 0.0889, 0.2171], ["O", 0.2786, 0.9714, 0.8928], ["Si", 0.4089, 0.2123, 0.3535], ["O", 0.6159, 0.9486, 0.784], ["O", 0.2024, 0.0522, 0.7054], ["O", 0.883, 0.0676, 0.6566], ["O", 0.1139, 0.318, 0.3037], ["Si", 0.5899, 0.2865, 0.4506], ["O", 0.8942, 0.5109, 0.6724], ["O", 0.0374, 0.6099, 0.4922], ["O", 0.0004, 0.4638, 0.3803], ["O", 0.3428, 0.0565, 0.3291], ["O", 0.8236, 0.5527, 0.3628], ["Si", 0.881, 0.6309, 0.7053], ["O", 0.0424, 0.0636, 0.4564], ["Si", 0.881, 0.2049, 0.6773], ["Nb", 0.3169, 0.0748, 0.8411], ["O", 0.6613, 0.6537, 0.3358], ["O", 0.5918, 0.1718, 0.7308], ["O", 0.3486, 0.4689, 0.8177], ["O", 0.1534, 0.7526, 0.5741], ["Si", 0.4298, 0.3781, 0.8201], ["O", 0.0812, 0.2621, 0.5646], ["O", 0.8207, 0.7456, 0.8384], ["O", 0.9095, 0.1946, 0.4887], ["O", 0.6955, 0.3784, 0.2337], ["Si", 0.2775, 0.5072, 0.7708], ["O", 0.3204, 0.7242, 0.5005], ["H", 0.1551, 0.8878, 0.2212], ["H", 0.7488, 0.479, 0.2335], ["H", 0.2368, 0.1537, 0.2098], ["H", 0.3483, 0.1168, 0.1944], ["H", 0.3096, 0.8361, 0.7907], ["H", 0.8037, 0.8156, 0.8532], ["H", 0.2187, 0.8794, 0.7592], ["H", 0.1671, 0.3731, 0.8849]]}, "definitions": "The barrier for holes is the channel's valence edge less the insulator's, and that for electrons is the insulator's conduction edge less the channel's. By our own rule, the glass's valence edge passes over one filled level for every 20 anions, which in oxides usually puts it 0.2 to 0.7 eV under the highest, and with nitrogen can put it further. Its conduction edge passes over up to as many empty levels that are spread over fewer than ten atoms.", "run_times": ["r²SCAN and HSE06 on the channel in our DFT code, 2 runs (3 to 12 atoms): 8 to 30 s each on 16 vCPUs (AMD EPYC, Intel Xeon).", "melt, quench and vibrations of the glass with PET-MAD, 6 runs (107 atoms): 1,964 to 2,079 s each on 4 vCPUs (AMD EPYC).", "r²SCAN relaxation of the glass in our DFT code, 6 runs (107 atoms): 195 to 845 s each on 16 vCPUs (AMD EPYC).", "levels of the glass in our DFT code, once with HSE06 and twice with dielectric-dependent PBE0, 6 runs (107 atoms): 280 to 565 s each on 16 vCPUs (AMD EPYC, Intel Xeon).", "melt and quench of the film with PET-MAD, 16 runs (138 atoms): 1,981 to 4,602 s each on 4 vCPUs (AMD EPYC).", "relaxation of the sheet on the film with PET-MAD and D3, 16 runs (174 atoms): 492 to 724 s each on 4 vCPUs (AMD EPYC).", "r²SCAN+rVV10 relaxation of the stack in our DFT code, 16 runs (174 atoms): 58 to 160 s each on 16 vCPUs (AMD EPYC)."]}